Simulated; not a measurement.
{"subject": "A step of wet etching: the Si–C bond of SiF₃–CH₂SiH₃, attacked in water by peracetic acid, as an oxidant, with 3 further water molecules", "context": "The cluster is a free molecule that stands for one site of SiC or SiCO, with no lattice to hold it. The etchant is met in mixtures of HF, H₂O₂ and acetic acid. Clusters and etchants are crossed systematically, so this needn't be a workable etch, and one step's rate isn't a film's etch rate.", "cluster_smiles": "F[Si:1](F)(F)[CH2:2][SiH3]", "etchant_smiles": "[OH:3][O:4]C(C)=O", "numbered_atoms": "1 is the centre, 2 leaves it, and 3 or an atom like it attacks, and parts from 4. Protons on N, O, S and halogens are free to move, so the names are of the starting forms.", "total_charge": 0, "method": {"search": "A learned potential (OrbMol-v2), with a correction for the solvent that we fitted to DFT, searched at random for the complexes, intermediates and saddles, with protons passing directly or by way of the other molecules. It kept only paths on which the named etchant breaks the named bond, though a water may bind the centre too, and which leave the cluster's other bonds whole. So an attack by another of the molecules, on another bond or on a capping group may be faster. Most of that search ran on a quicker network that we taught to copy the potential, which then refined the lowest. All structures are closed shells, so no path by way of radicals, or of the solid's own electrons and holes, was searched.", "structures_and_vibrations": "B3LYP-D4 in PySCF, in a C-PCM continuum of water with SMD's radii (but at least 2 Å for metals), then converged the lowest candidates, followed each saddle downhill to both its ends by relaxations in short steps, and gave the vibrations, by differences of its forces. Its basis is def2-SVP on H to F, and def2-TZVP on heavier atoms without the main groups' f functions, with diffuse functions on N, chalcogens and halogens. Every structure, vibration and energy here is from DFT or beyond. ", "energies": "Final energies are single points by PySCF, in the def2-TZVPD basis with density fitting, in SMD's continuum of water at 25 °C, with SMD18's radii for Br and I and at least 2 Å for each metal. Elements past Kr have def2's scalar-relativistic core potentials, and there is no other relativity, no spin–orbit coupling and no counterpoise correction. The second continuum is C-PCM, with 1.2 times the van der Waals radii (1.32 Å for H, and at least 2.4 Å for metals) and no surface tensions. The values in a vacuum are on the same structures. There most ions with two or more negative charges don't bind their last electrons, which only the basis holds in. CCSD(T) is a composite estimate of its basis limit in a vacuum, with ωB97M-V's solvation energy added: Hartree–Fock in quadruple zeta, MP2's correlation extrapolated from triple and quadruple zeta (both by PySCF), and Psi4's DLPNO-CCSD(T) less its local MP2 in triple zeta, with its normal cut-offs, but for a tight one on pairs and looser ones on triples. The bases are jun-cc-pV(n+d)Z for H, B to F and Al to Cl, cc-pwCVnZ for the d block, and aug-cc-pwCVnZ less its highest diffuse shell for the heavier p block, with core potentials from Cu on. The d block's outer cores and the heavier p block's d shells are correlated, and other cores are frozen. On 14 small reactions of ours, the local approximation was 0.014 eV (0.6% of their mean size) from canonical CCSD(T) on average, and at most 0.04 eV (3%), and bound every complex a little too weakly.", "charges_and_bond_orders": "Charges, Wiberg's bond orders (both in intrinsic atomic orbitals) and frontier levels are ωB97M-V's in SMD. Atoms are numbered by their lines in that point's own structure, and angles are in degrees.", "free_energies": "A free energy adds to each method's energy the zero-point and thermal terms of a rigid rotor and harmonic oscillator, with Grimme's free-rotor entropy for soft modes, at 1 mol/L. Each state is the lowest arrangement that was found for it, with no symmetry number or entropy of conformers, so values are for one bond. Changes of conformer and of hydrogen bonds, the moves of protons away from an intermediate's centre or within the reactants' and products' complexes, and a metal's uptake of water are all taken to be fast.", "barriers_and_rates": "The barrier is the largest rise in free energy along the path, from the separate reactants, their complex, or any intermediate that is reached before that rise's top. B3LYP-D4, with estimated thermal terms, judges which minima off the path are so reached. But where such a minimum seemed deep enough to raise the barrier, and its way in lay within about 30 kJ/mol of that top, ωB97M-V at 25 °C settles it for all methods. Every method's barrier is along the path that is lowest by ωB97M-V, which needn't be its own lowest. Rates are Eyring's, with no tunnelling or recrossing. The continuum is that of pure water at 25 °C at every temperature, which is a rough stand-in for a hot or concentrated bath, and its own entropy is counted in the energy. Bringing molecules together costs a gas's entropy here, so a barrier from the separate reactants probably grows too fast with temperature, by roughly 15 kJ/mol in 100 K, and these rates give no reliable activation energy."}, "known_errors": "These calculations missed their check against measurements, in every method. On 31 measured rates of molecules in water, ωB97M-V's barriers are 13 kJ/mol (17%) off on average, which is over a hundredfold in rate. It orders 49 of 53 clearly different pairs of molecules' rates rightly, but its differences are about as far off as the measured ones are large. Against 19 etch rates of Si, Ge and their compounds, each taken as one site's barrier, it's 27 kJ/mol (30%) off, and orders only 16 of 21 clear pairs rightly, so it doesn't predict selectivities. Its 22 activation energies are 30 kJ/mol (51%) too low on average. No molecule tested an oxidation, fluoride's attack on Si, or any bond of Si or Ge but Si–O, and nothing tested HfO₂, ZrO₂, a low-k film or any III–V compound but AlN. In our oxidations by peroxides, ωB97M-V is on average 14 kJ/mol (about 12% of the barrier) above CCSD(T) at 100 highest saddles whose O–O is over 1.7 Å, by up to 49, but on average level with it at 292 shorter ones. So a barrier with a long O–O is probably too high, and its choice between two mechanisms with unlike O–O lengths is unreliable. The products' complex is the lowest oxidised form that was found, which may lie further steps beyond the last saddle. In our own tests, three new searches in place of the one, with an earlier and less thorough way of following them up, moved 102 barriers by 4 kJ/mol (6%) on average, 13 of them by over 10, and by at most 26. Converging and vibrating the structures again in a triple-zeta basis on every atom moved 21 smaller cases' barriers by 1.2 kJ/mol (1.4%) on average, and by at most 4. The forces leave out the grid's response. Adding it, on a finer grid, moved 34 structures' free energies by 0.3 kJ/mol on average (0.4% of a typical barrier), and by at most 3.", "separate_reactants": {"about": "The zero of every level is the cluster alone at 1 mol/L, and the etchant together with its waters at 1 mol/L, each in the continuum.", "cluster": {"centre": "Si2", "centre's_charge": 2.04, "centre's_neighbours": [{"atoms": "Si2–C5", "group": "CH₂(Si), which leaves", "length_ang": 1.812, "bond_order": 0.83, "charge": -1.17}, {"atoms": "Si2–F1", "group": "F", "length_ang": 1.598, "bond_order": 0.65, "charge": -0.57, "hydrogen_bonds_accepted": 0, "angle_from_the_leaving_atom": 113}, {"atoms": "Si2–F3", "group": "F", "length_ang": 1.598, "bond_order": 0.65, "charge": -0.57, "hydrogen_bonds_accepted": 0, "angle_from_the_leaving_atom": 113}, {"atoms": "Si2–F4", "group": "F", "length_ang": 1.598, "bond_order": 0.66, "charge": -0.57, "hydrogen_bonds_accepted": 0, "angle_from_the_leaving_atom": 114}], "highest_filled_eV": -11.621, "lowest_empty_eV": 0.844}, "etchant_with_its_waters": {"molecules": "C₂H₄O₃ + 3 H₂O", "highest_filled_eV": -11.032}}, "mechanism": "oxidation in several steps", "lowest_path_found": [{"point": "the reactants' complex", "molecules": "Si₂CH₅F₃ + C₂H₄O₃ + 3 H₂O", "free_energy_at_25_C_kJ_per_mol": {"ωB97M-V": 24.2, "PBE0-D3(BJ)": 24.8, "r²SCAN-D4": 23.4, "LC-ωPBE-D3(BJ)": 24.5, "ωB97M-V in C-PCM": 34.2}, "energy_without_thermal_terms_by_ωB97M-V_kJ_per_mol": -27.9, "centre": "Si2", "centre's_charge": 2.02, "centre's_neighbours": [{"atoms": "Si2–C5", "group": "CH₂(Si), which leaves", "length_ang": 1.812, "bond_order": 0.83, "charge": -1.16}, {"atoms": "Si2–F1", "group": "F", "length_ang": 1.597, "bond_order": 0.66, "charge": -0.57, "hydrogen_bonds_accepted": 0, "angle_from_the_leaving_atom": 114}, {"atoms": "Si2–F3", "group": "F", "length_ang": 1.597, "bond_order": 0.66, "charge": -0.57, "hydrogen_bonds_accepted": 0, "angle_from_the_leaving_atom": 115}, {"atoms": "Si2–F4", "group": "F", "length_ang": 1.601, "bond_order": 0.65, "charge": -0.57, "hydrogen_bonds_accepted": 0, "angle_from_the_leaving_atom": 113}], "imaginary_modes_counted_as_real_per_cm": ["11i"]}, {"point": "saddle 1", "what": "Between the two ends of its descents, Si2–O7 forms, Si2–O11 forms and H24 moves from O7 to O13.", "unstable_mode_per_cm": "51i", "that_mode_mostly_changes": ["Si2–O7"], "free_energy_at_25_C_kJ_per_mol": {"ωB97M-V": 76.3, "PBE0-D3(BJ)": 82.9, "r²SCAN-D4": 74.7, "LC-ωPBE-D3(BJ)": 80.0, "ωB97M-V in C-PCM": 83.3}, "energy_without_thermal_terms_by_ωB97M-V_kJ_per_mol": 14.6, "centre": "Si2", "centre's_charge": 1.89, "centre's_neighbours": [{"atoms": "Si2–C5", "group": "CH₂(Si), which leaves", "length_ang": 1.876, "bond_order": 0.77, "charge": -1.11}, {"atoms": "Si2–F1", "group": "F", "length_ang": 1.652, "bond_order": 0.59, "charge": -0.6, "hydrogen_bonds_accepted": 0, "angle_from_the_leaving_atom": 158}, {"atoms": "Si2–F3", "group": "F", "length_ang": 1.632, "bond_order": 0.59, "charge": -0.61, "hydrogen_bonds_accepted": 0, "angle_from_the_leaving_atom": 103}, {"atoms": "Si2–F4", "group": "F", "length_ang": 1.683, "bond_order": 0.53, "charge": -0.6, "hydrogen_bonds_accepted": 1, "angle_from_the_leaving_atom": 93}, {"atoms": "Si2–O7", "group": "OH(O)", "length_ang": 2.444, "bond_order": 0.14, "charge": -0.37, "hydrogen_bonds_accepted": 0, "angle_from_the_leaving_atom": 82}, {"atoms": "Si2–O11", "group": "O(C)", "length_ang": 1.994, "bond_order": 0.33, "charge": -0.52, "hydrogen_bonds_accepted": 0, "angle_from_the_leaving_atom": 91}], "other_changing_bonds": [{"atoms": "O7–H24", "length_ang": 1.059, "bond_order": 0.59}, {"atoms": "O13–H24", "length_ang": 1.446, "bond_order": 0.24}]}, {"point": "intermediate 1", "what": "an adduct", "molecules": "Si₂C₃H₈O₃F₃⁻ + H₃O⁺ + 2 H₂O", "free_energy_at_25_C_kJ_per_mol": {"ωB97M-V": 42.2, "PBE0-D3(BJ)": 46.8, "r²SCAN-D4": 34.3, "LC-ωPBE-D3(BJ)": 42.7, "ωB97M-V in C-PCM": 57.7}, "energy_without_thermal_terms_by_ωB97M-V_kJ_per_mol": -23.7, "centre": "Si2", "centre's_charge": 1.83, "centre's_neighbours": [{"atoms": "Si2–C5", "group": "CH₂(Si), which leaves", "length_ang": 1.892, "bond_order": 0.71, "charge": -1.11}, {"atoms": "Si2–F1", "group": "F", "length_ang": 1.697, "bond_order": 0.51, "charge": -0.65, "hydrogen_bonds_accepted": 0, "angle_from_the_leaving_atom": 97}, {"atoms": "Si2–F3", "group": "F", "length_ang": 1.733, "bond_order": 0.47, "charge": -0.62, "hydrogen_bonds_accepted": 1, "angle_from_the_leaving_atom": 96}, {"atoms": "Si2–F4", "group": "F", "length_ang": 1.677, "bond_order": 0.53, "charge": -0.63, "hydrogen_bonds_accepted": 0, "angle_from_the_leaving_atom": 103}, {"atoms": "Si2–O7", "group": "O(O)", "length_ang": 1.882, "bond_order": 0.45, "charge": -0.47, "hydrogen_bonds_accepted": 1, "angle_from_the_leaving_atom": 90}, {"atoms": "Si2–O11", "group": "O(C)", "length_ang": 1.972, "bond_order": 0.35, "charge": -0.51, "hydrogen_bonds_accepted": 0, "angle_from_the_leaving_atom": 169}]}, {"point": "saddle 2", "what": "Between the two ends of its descents, C5–O7 forms, Si2–C5 breaks and O7–O8 breaks.", "unstable_mode_per_cm": "568i", "that_mode_mostly_changes": ["O7–O8", "C5–O7"], "free_energy_at_25_C_kJ_per_mol": {"ωB97M-V": 127.6, "PBE0-D3(BJ)": 113.7, "r²SCAN-D4": 68.4, "LC-ωPBE-D3(BJ)": 147.3, "ωB97M-V in C-PCM": 147.2}, "energy_without_thermal_terms_by_ωB97M-V_kJ_per_mol": 62.3, "centre": "Si2", "centre's_charge": 1.9, "centre's_neighbours": [{"atoms": "Si2–C5", "group": "CH₂(Si), which leaves", "length_ang": 2.012, "bond_order": 0.48, "charge": -1.0}, {"atoms": "Si2–F1", "group": "F", "length_ang": 1.7, "bond_order": 0.51, "charge": -0.65, "hydrogen_bonds_accepted": 0, "angle_from_the_leaving_atom": 93}, {"atoms": "Si2–F3", "group": "F", "length_ang": 1.663, "bond_order": 0.56, "charge": -0.62, "hydrogen_bonds_accepted": 0, "angle_from_the_leaving_atom": 102}, {"atoms": "Si2–F4", "group": "F", "length_ang": 1.74, "bond_order": 0.46, "charge": -0.62, "hydrogen_bonds_accepted": 1, "angle_from_the_leaving_atom": 93}, {"atoms": "Si2–O7", "group": "O(O)", "length_ang": 1.725, "bond_order": 0.54, "charge": -0.48, "hydrogen_bonds_accepted": 1, "angle_from_the_leaving_atom": 73}, {"atoms": "Si2–O11", "group": "O(C)", "length_ang": 1.848, "bond_order": 0.44, "charge": -0.57, "hydrogen_bonds_accepted": 0, "angle_from_the_leaving_atom": 161}], "other_changing_bonds": [{"atoms": "C5–O7", "length_ang": 2.232, "bond_order": 0.29}, {"atoms": "O7–O8", "length_ang": 1.766, "bond_order": 0.57}]}, {"point": "the products' complex", "molecules": "Si₂CH₇O₂F₃ + C₂H₄O₂ + 2 H₂O", "free_energy_at_25_C_kJ_per_mol": {"ωB97M-V": -286.3, "PBE0-D3(BJ)": -278.8, "r²SCAN-D4": -281.8, "LC-ωPBE-D3(BJ)": -286.3, "ωB97M-V in C-PCM": -282.6}, "energy_without_thermal_terms_by_ωB97M-V_kJ_per_mol": -356.7, "centre": "Si2", "centre's_charge": 2.03, "centre's_neighbours": [{"atoms": "Si2–C5", "group": "CH₂(O)(Si), which leaves", "length_ang": 2.788, "bond_order": 0, "charge": -0.43}, {"atoms": "Si2–F1", "group": "F", "length_ang": 1.665, "bond_order": 0.56, "charge": -0.62, "hydrogen_bonds_accepted": 0}, {"atoms": "Si2–F3", "group": "F", "length_ang": 1.628, "bond_order": 0.6, "charge": -0.6, "hydrogen_bonds_accepted": 0}, {"atoms": "Si2–F4", "group": "F", "length_ang": 1.627, "bond_order": 0.6, "charge": -0.6, "hydrogen_bonds_accepted": 0}, {"atoms": "Si2–O7", "group": "O(C)", "length_ang": 1.65, "bond_order": 0.7, "charge": -0.74, "hydrogen_bonds_accepted": 1}, {"atoms": "Si2–O14", "group": "OH₂", "length_ang": 1.841, "bond_order": 0.44, "charge": -0.71, "hydrogen_bonds_accepted": 0}]}], "barrier": {"at_25_C_kJ_per_mol": {"ωB97M-V": 127.6, "PBE0-D3(BJ)": 113.7, "r²SCAN-D4": 74.7, "LC-ωPBE-D3(BJ)": 147.3, "ωB97M-V in C-PCM": 147.2}, "range_over_the_methods_kJ_per_mol": 72.6, "that_range_as_percent_of_ωB97M-V's_barrier": 57, "by_ωB97M-V_it_runs": "from the separate reactants to saddle 2", "its_parts_by_ωB97M-V_kJ_per_mol": {"energy_in_a_vacuum": 157.9, "the_continuum": -95.6, "zero_point_energy": 4.0, "thermal_enthalpy": -4.5, "minus_T_times_entropy": 65.7}, "the_same_rise_by_the_structures'_B3LYP-D4_kJ_per_mol": 105.8}, "rates": [{"celsius": 25, "barrier_by_ωB97M-V_kJ_per_mol": 127.6, "log10_of_the_rate_per_second_with_1_mol_per_L_of_etchant": {"ωB97M-V": -9.6, "PBE0-D3(BJ)": -7.1, "r²SCAN-D4": -0.3, "LC-ωPBE-D3(BJ)": -13.0, "ωB97M-V in C-PCM": -13.0}, "log10_of_the_dilute_rate_constant_from_the_separate_reactants_by_ωB97M-V_L_per_mol_s": -9.6}, {"celsius": 80, "barrier_by_ωB97M-V_kJ_per_mol": 139.5, "log10_of_the_rate_per_second_with_1_mol_per_L_of_etchant": {"ωB97M-V": -7.8, "PBE0-D3(BJ)": -5.7, "r²SCAN-D4": 0.2, "LC-ωPBE-D3(BJ)": -10.7, "ωB97M-V in C-PCM": -10.7}}], "another_path": {"mechanism": "oxidation in several steps", "points": ["the reactants' complex", {"point": "saddle 3", "what": "Between the two ends of its descents, Si2–O7 forms and H25 moves from O7 to O12.", "unstable_mode_per_cm": "343i", "that_mode_mostly_changes": ["O12–H25", "O7–H25"], "free_energy_at_25_C_kJ_per_mol": {"ωB97M-V": 40.9, "PBE0-D3(BJ)": 41.1, "r²SCAN-D4": 32.5, "LC-ωPBE-D3(BJ)": 40.6, "ωB97M-V in C-PCM": 49.2}, "energy_without_thermal_terms_by_ωB97M-V_kJ_per_mol": -11.8, "note": "By ωB97M-V, with the thermal terms, it lies under a neighbouring minimum, and so is no barrier from that side.", "centre": "Si2", "centre's_charge": 1.94, "centre's_neighbours": [{"atoms": "Si2–C5", "group": "CH₂(Si), which leaves", "length_ang": 1.84, "bond_order": 0.8, "charge": -1.14}, {"atoms": "Si2–F1", "group": "F", "length_ang": 1.657, "bond_order": 0.57, "charge": -0.62, "hydrogen_bonds_accepted": 0, "angle_from_the_leaving_atom": 99}, {"atoms": "Si2–F3", "group": "F", "length_ang": 1.626, "bond_order": 0.61, "charge": -0.58, "hydrogen_bonds_accepted": 0, "angle_from_the_leaving_atom": 121}, {"atoms": "Si2–F4", "group": "F", "length_ang": 1.62, "bond_order": 0.63, "charge": -0.58, "hydrogen_bonds_accepted": 0, "angle_from_the_leaving_atom": 121}, {"atoms": "Si2–O7", "group": "OH(O)", "length_ang": 2.065, "bond_order": 0.3, "charge": -0.41, "hydrogen_bonds_accepted": 0, "angle_from_the_leaving_atom": 89}], "other_changing_bonds": [{"atoms": "O7–H25", "length_ang": 1.169, "bond_order": 0.46}, {"atoms": "O12–H25", "length_ang": 1.249, "bond_order": 0.38}]}, {"point": "intermediate 2", "what": "an adduct", "molecules": "Si₂C₃H₈O₃F₃⁻ + H₃O⁺ + 2 H₂O", "free_energy_at_25_C_kJ_per_mol": {"ωB97M-V": 43.6, "PBE0-D3(BJ)": 42.5, "r²SCAN-D4": 32.6, "LC-ωPBE-D3(BJ)": 42.1, "ωB97M-V in C-PCM": 59.8}, "energy_without_thermal_terms_by_ωB97M-V_kJ_per_mol": -20.3, "centre": "Si2", "centre's_charge": 1.92, "centre's_neighbours": [{"atoms": "Si2–C5", "group": "CH₂(Si), which leaves", "length_ang": 1.866, "bond_order": 0.75, "charge": -1.12}, {"atoms": "Si2–F1", "group": "F", "length_ang": 1.642, "bond_order": 0.59, "charge": -0.6, "hydrogen_bonds_accepted": 0, "angle_from_the_leaving_atom": 122}, {"atoms": "Si2–F3", "group": "F", "length_ang": 1.694, "bond_order": 0.52, "charge": -0.65, "hydrogen_bonds_accepted": 0, "angle_from_the_leaving_atom": 94}, {"atoms": "Si2–F4", "group": "F", "length_ang": 1.64, "bond_order": 0.6, "charge": -0.6, "hydrogen_bonds_accepted": 0, "angle_from_the_leaving_atom": 125}, {"atoms": "Si2–O7", "group": "O(O)", "length_ang": 1.84, "bond_order": 0.46, "charge": -0.51, "hydrogen_bonds_accepted": 1, "angle_from_the_leaving_atom": 87}]}, {"point": "saddle 4", "what": "Between the two ends of its descents, C5–O7 forms, Si2–C5 breaks, O7–O8 breaks and H25 moves from O12 to O11.", "unstable_mode_per_cm": "510i", "that_mode_mostly_changes": ["O7–O8", "C5–O7"], "free_energy_at_25_C_kJ_per_mol": {"ωB97M-V": 131.0, "PBE0-D3(BJ)": 108.1, "r²SCAN-D4": 63.9, "LC-ωPBE-D3(BJ)": 152.7, "ωB97M-V in C-PCM": 138.3}, "energy_without_thermal_terms_by_ωB97M-V_kJ_per_mol": 80.7, "centre": "Si2", "centre's_charge": 1.99, "centre's_neighbours": [{"atoms": "Si2–C5", "group": "CH₂(Si), which leaves", "length_ang": 2.053, "bond_order": 0.46, "charge": -0.97}, {"atoms": "Si2–F1", "group": "F", "length_ang": 1.662, "bond_order": 0.56, "charge": -0.58, "hydrogen_bonds_accepted": 1, "angle_from_the_leaving_atom": 169}, {"atoms": "Si2–F3", "group": "F", "length_ang": 1.627, "bond_order": 0.6, "charge": -0.59, "hydrogen_bonds_accepted": 0, "angle_from_the_leaving_atom": 92}, {"atoms": "Si2–F4", "group": "F", "length_ang": 1.625, "bond_order": 0.6, "charge": -0.59, "hydrogen_bonds_accepted": 0, "angle_from_the_leaving_atom": 94}, {"atoms": "Si2–O7", "group": "O(O)", "length_ang": 1.655, "bond_order": 0.69, "charge": -0.53, "hydrogen_bonds_accepted": 0, "angle_from_the_leaving_atom": 72}], "other_changing_bonds": [{"atoms": "C5–O7", "length_ang": 2.193, "bond_order": 0.3}, {"atoms": "O7–O8", "length_ang": 1.757, "bond_order": 0.57}, {"atoms": "O11–H25", "length_ang": 1.528, "bond_order": 0.19}, {"atoms": "O12–H25", "length_ang": 1.032, "bond_order": 0.63}]}, "the products' complex"], "barrier_at_25_C_kJ_per_mol": {"ωB97M-V": 131.0, "PBE0-D3(BJ)": 108.1, "r²SCAN-D4": 63.9, "LC-ωPBE-D3(BJ)": 152.7, "ωB97M-V in C-PCM": 138.3}}, "net_reaction": {"about": "That bond's reaction with the neutral reagent, between separate molecules in the continuum with no explicit water, each at 1 mol/L but for water, which is pure. The path's own products may differ from these, as by taking up water. Against eight measured equilibria, ωB97M-V's net reactions are 28 kJ/mol (109%) too favourable for the four in which HF replaces a borate's OH, and 6 (47%) off on average for the rest.", "smiles": "CC(=O)OO + F[Si](F)(F)C[SiH3] >> CC(=O)O + F[Si](F)(F)OC[SiH3]", "free_energy_at_25_C_kJ_per_mol": {"ωB97M-V": -293.7, "PBE0-D3(BJ)": -283.9, "r²SCAN-D4": -280.8, "LC-ωPBE-D3(BJ)": -291.4, "CCSD(T)": -301.3, "ωB97M-V in C-PCM": -294.5}, "energy_without_thermal_terms_by_ωB97M-V_kJ_per_mol": -299.9}, "other_saddles_or_held_points": {"about": "These are the structures' own B3LYP-D4 energies, with no thermal terms, above the reactants' complex. None is on the paths above.", "list": [{"between": ["the reactants' complex", "an adduct"], "is_a_saddle": true, "energy_kJ_per_mol": 39.6, "changing_bonds_ang": ["Si–O 2.74", "Si–O 1.93"]}]}, "starts_in_the_search": 7393, "series": ["Si–CH₂SiH₃, with OH or F on the centre, in which what changes is the number of F groups on the centre", "SiF₃ bound to a bridging C, in which what changes is the group that leaves", "SiF–CH₂SiH₃, with F or CH₂SiH₃ on the centre, in which what changes is the number of CH₂SiH₃ groups on the centre", "SiF₃ bound to SiH₃ through a bridge, in which what changes is the bridge", "SiF₃–CH₂SiH₃ with each etchant"], "structures_ang": {"the separate cluster": ["F 0.192 -0.428 2.384", "Si 0.651 -1.024 0.973", "F -0.305 -2.278 0.713", "F 2.100 -1.648 1.229", "C 0.609 0.200 -0.362", "Si -1.062 0.958 -0.806", "H 1.299 1.018 -0.084", "H 1.024 -0.279 -1.268", "H -1.998 -0.102 -1.254", "H -1.639 1.645 0.375", "H -0.871 1.939 -1.900"], "the reactants' complex": ["F -0.192 -0.716 2.477", "Si -1.189 0.460 2.062", "F -0.471 1.817 2.504", "F -2.432 0.319 3.061", "C -1.688 0.405 0.321", "Si -3.004 -0.858 -0.164", "O 2.238 0.108 -1.869", "O 1.672 1.414 -1.740", "C 1.576 1.831 -0.458", "C 0.986 3.205 -0.394", "O 1.900 1.152 0.495", "O 2.615 -1.530 0.865", "O 0.446 -2.954 0.019", "O 0.132 -1.395 -2.163", "H -0.790 0.206 -0.288", "H -2.057 1.408 0.042", "H -3.205 -0.816 -1.631", "H -4.284 -0.539 0.514", "H -2.577 -2.221 0.238", "H 2.749 -1.541 1.825", "H 1.099 3.744 -1.343", "H -0.087 3.097 -0.170", "H 1.458 3.758 0.429", "H 2.396 -0.596 0.652", "H -0.271 -2.850 0.662", "H 1.217 -2.466 0.408", "H 0.175 -2.020 -1.390", "H 1.412 -0.471 -2.011", "H 0.175 -1.953 -2.954"], "saddle 1": ["F -0.046 -2.211 -0.330", "Si 1.134 -1.058 -0.417", "F 2.422 -2.058 -0.353", "F 0.875 -0.961 -2.077", "C 1.919 0.643 -0.326", "Si 2.663 1.295 1.259", "O -0.833 0.198 0.308", "O -1.064 -0.140 1.678", "C -0.047 -0.787 2.219", "C -0.204 -1.034 3.674", "O 0.947 -1.125 1.567", "O -0.280 1.173 -3.438", "O -2.983 -0.520 -0.759", "O -2.936 0.566 -3.196", "H 2.730 0.609 -1.077", "H 1.203 1.394 -0.696", "H 1.622 1.600 2.275", "H 3.397 2.561 0.984", "H 3.629 0.338 1.858", "H -3.743 -0.143 -0.288", "H 0.006 -2.095 3.873", "H 0.556 -0.429 4.195", "H -1.205 -0.757 4.024", "H -1.747 -0.104 -0.135", "H -0.058 1.979 -2.945", "H -3.014 -0.131 -1.681", "H 0.185 0.457 -2.963", "H -1.982 0.799 -3.328", "H -3.146 -0.059 -3.907"], "intermediate 1": ["F -0.713 -2.458 -0.646", "Si -1.006 -0.798 -0.441", "F -1.310 0.900 -0.607", "F -2.659 -1.069 -0.514", "C -0.656 -0.747 1.417", "Si -2.089 -1.221 2.509", "O 0.814 -0.467 -0.787", "O 1.139 -0.299 -2.177", "C 0.082 -0.487 -2.938", "C 0.317 -0.367 -4.397", "O -1.009 -0.747 -2.412", "O 2.428 0.489 2.857", "O -0.009 2.962 0.517", "O 2.029 1.431 0.493", "H 0.178 -1.428 1.658", "H -0.338 0.263 1.722", "H -3.225 -0.269 2.381", "H -1.690 -1.220 3.947", "H -2.600 -2.585 2.207", "H 1.267 2.124 0.573", "H 0.056 -1.327 -4.868", "H 1.360 -0.108 -4.613", "H -0.362 0.404 -4.795", "H 1.611 0.670 -0.036", "H 3.313 0.113 2.991", "H -0.349 3.160 1.403", "H -0.611 2.273 0.151", "H 1.816 -0.257 2.978", "H 2.217 1.065 1.430"], "saddle 2": ["F -0.604 0.285 2.903", "Si -0.785 0.813 1.298", "F -2.205 1.559 1.735", "F -1.161 1.258 -0.342", "C 0.559 2.296 1.510", "Si 2.379 2.137 1.885", "O 0.749 0.179 0.829", "O 0.518 -1.504 0.348", "C -0.727 -1.730 0.485", "C -1.248 -3.086 0.142", "O -1.524 -0.834 0.904", "O 1.716 0.474 -1.711", "O 0.242 -1.099 -2.969", "O -2.050 -0.340 -2.279", "H 0.395 2.956 0.647", "H 0.089 2.711 2.421", "H 2.907 3.448 2.363", "H 2.634 1.151 2.966", "H 3.177 1.767 0.690", "H -0.741 -0.844 -2.694", "H -1.666 -3.535 1.057", "H -2.067 -2.970 -0.584", "H -0.458 -3.725 -0.267", "H 1.369 0.482 -0.784", "H 1.612 1.381 -2.040", "H 0.419 -1.999 -2.644", "H 0.887 -0.434 -2.448", "H -2.583 -1.056 -1.897", "H -1.831 0.257 -1.524"], "the products' complex": ["F -2.765 -1.898 -1.344", "Si -1.172 -1.433 -1.211", "F -0.692 -2.984 -1.083", "F -1.225 -0.698 -2.661", "C -2.563 -0.289 0.916", "Si -2.798 -1.607 2.254", "O -1.358 -0.527 0.155", "O 1.287 1.413 -1.780", "C 1.677 2.406 -1.155", "C 2.166 3.647 -1.842", "O 1.695 2.473 0.154", "O 2.144 -1.873 0.766", "O 0.793 0.499 1.520", "O 0.623 -1.020 -1.218", "H -3.439 -0.243 0.253", "H -2.453 0.702 1.384", "H -2.898 -2.952 1.633", "H -1.638 -1.595 3.180", "H -4.041 -1.316 3.014", "H -0.005 0.160 1.050", "H 3.177 3.890 -1.483", "H 2.171 3.511 -2.929", "H 1.510 4.490 -1.572", "H 0.882 -0.050 -1.349", "H 1.883 -2.708 1.188", "H 1.335 1.633 0.629", "H 1.416 -0.254 1.469", "H 3.086 -1.973 0.553", "H 1.200 -1.400 -0.491"], "saddle 3": ["F -3.096 0.733 2.293", "Si -1.709 0.248 1.528", "F -2.483 -0.157 0.156", "F -1.436 -0.993 2.534", "C -0.744 1.809 1.651", "Si -1.005 3.017 0.235", "O -0.187 -0.579 0.403", "O 1.031 -0.708 1.134", "C 2.110 -0.311 0.415", "C 3.349 -0.392 1.251", "O 2.046 0.066 -0.735", "O -0.559 -2.799 -0.478", "O 0.158 0.166 -2.815", "O -1.057 -2.250 -2.969", "H 0.336 1.613 1.723", "H -1.052 2.327 2.575", "H -0.213 4.250 0.473", "H -0.579 2.427 -1.057", "H -2.439 3.390 0.126", "H -0.577 -2.791 -3.614", "H 3.191 -0.975 2.166", "H 3.637 0.637 1.520", "H 4.155 -0.830 0.645", "H -1.337 -3.207 -0.061", "H -0.384 -1.656 -0.005", "H -0.482 0.870 -2.629", "H -0.619 -1.357 -2.990", "H 0.725 0.129 -2.015", "H -0.781 -2.676 -1.461"], "intermediate 2": ["F -2.312 1.808 0.227", "Si -1.941 0.246 0.569", "F -3.345 0.101 1.506", "F -2.553 -0.799 -0.538", "C -0.809 -0.224 1.976", "Si -0.420 1.171 3.163", "O -0.424 0.399 -0.461", "O -0.694 0.853 -1.796", "C -0.302 -0.023 -2.734", "C -0.565 0.511 -4.110", "O 0.209 -1.102 -2.490", "O 2.094 1.097 0.111", "O 2.764 -1.209 0.796", "O 0.935 -2.535 -0.287", "H -1.301 -1.019 2.561", "H 0.153 -0.618 1.616", "H 0.429 0.682 4.282", "H 0.319 2.262 2.474", "H -1.658 1.753 3.746", "H 2.113 1.752 0.827", "H -1.083 1.477 -4.087", "H -1.165 -0.229 -4.660", "H 0.402 0.617 -4.626", "H 1.131 0.941 -0.086", "H 2.526 -0.203 0.564", "H 2.723 -1.311 1.763", "H 1.991 -1.798 0.375", "H 0.195 -2.647 0.331", "H 0.589 -1.953 -1.010"], "saddle 4": ["F -1.584 1.657 0.539", "Si -2.380 0.234 0.217", "F -3.356 0.404 1.508", "F -3.113 0.809 -1.114", "C -3.004 -1.698 -0.085", "Si -2.274 -2.781 -1.411", "O -1.043 -0.735 0.100", "O 0.533 0.028 0.246", "C 1.200 -0.404 1.270", "C 0.633 -1.466 2.163", "O 2.324 0.101 1.487", "O 2.844 2.205 0.128", "O 0.535 3.199 -0.400", "O 3.939 1.613 -2.143", "H -4.028 -1.379 -0.356", "H -3.024 -2.194 0.895", "H -3.251 -3.821 -1.844", "H -1.061 -3.486 -0.928", "H -1.920 -1.984 -2.615", "H -0.181 2.616 -0.073", "H 0.347 -2.347 1.572", "H 1.371 -1.739 2.926", "H -0.280 -1.086 2.645", "H 0.374 4.061 0.014", "H 2.663 1.338 0.657", "H 4.903 1.519 -2.075", "H 1.927 2.622 -0.075", "H 3.277 1.952 -0.759", "H 3.629 0.759 -2.488"]}, "run_times": ["search by a learned potential (OrbMol-v2) plus a model of solvation (29 atoms): 1,155 s on 32 vCPUs (AMD EPYC).", "convergence of saddles, with the descents to their ends, by B3LYP-D4 in C-PCM water, in PySCF, 9 runs (29 atoms): 59 to 1,550 s each on 16 vCPUs (AMD EPYC, Intel Xeon).", "relaxation of the lowest candidates by B3LYP-D4 in C-PCM water, in PySCF, 4 runs (29 atoms): 283 to 662 s each on 16 vCPUs (AMD EPYC, Intel Xeon).", "vibrations by B3LYP-D4 in C-PCM water, in PySCF, 8 runs (29 atoms): 649 to 1,241 s each on 32 vCPUs (AMD EPYC, Intel Xeon).", "search by a learned potential (OrbMol-v2) plus a model of solvation, 3 runs (11 to 18 atoms): 21 to 634 s each on 16 vCPUs (AMD EPYC, Intel Xeon).", "relaxation of the lowest candidates by B3LYP-D4 in C-PCM water, in PySCF, 5 runs (8 to 18 atoms): 25 to 246 s each on 4 vCPUs (AMD EPYC).", "vibrations by B3LYP-D4 in C-PCM water, in PySCF, 4 runs (8 to 12 atoms): 50 to 225 s each on 4 vCPUs (AMD EPYC).", "vibrations by B3LYP-D4 in C-PCM water, in PySCF (18 atoms): 214 s on 16 vCPUs (AMD EPYC).", "search by a learned potential (OrbMol-v2) plus a model of solvation, 2 runs (8 to 9 atoms): 22 to 279 s each on 4 vCPUs (AMD EPYC).", "def2-TZVPD single points in PySCF, in four functionals in SMD water, and in ωB97M-V also in C-PCM and a vacuum, 8 runs (29 atoms): 719 to 1,504 s each on 8 vCPUs (AMD EPYC, Intel Xeon).", "def2-TZVPD single points in PySCF, in four functionals in SMD water, and in ωB97M-V also in C-PCM and a vacuum, 5 runs (8 to 18 atoms): 44 to 325 s each on 4 vCPUs (AMD EPYC, Intel Xeon)."]}